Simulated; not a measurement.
{"formula": "TiVGe", "space_group": "I4/mmm", "property": "magnetic moments under pressure", "method": {"name": "r²SCAN, from cells of slightly less and more volume with the shape and atoms relaxed, at 0 K", "program": "dft", "known_error": "In our tests of r²SCAN on three strongly magnetic metals, the net moment's fall with pressure was within 12% of the measured one in two of them, but three times too small in YFe₂, and in 29 crystals whose d ln m/d ln V was 1 or more, another meta-GGA found no magnetic order in half, and typically differed by a factor of two in the rest."}, "caution": "The crystal's structure or ground state is in some doubt; see the notes after the results.", "values": {"log_moment_slope_with_log_volume": 8.05, "hydrostatic_bulk_modulus_GPa": 143}, "structure": {"cell": {"a": 3.597, "c": 13.961}, "sites": [["Ti", "4e", 0, 0, 0.1762], ["V", "4c", 0, 0.5, 0], ["Ge", "4e", 0, 0, 0.3644]], "relaxed_in": "r²SCAN", "starting_structure": "a calculated one from the Open Quantum Materials Database"}, "ground_state": {"method": "r²SCAN", "program": "dft", "energy_above_hull_meV_per_atom": 0, "magnetic_order": "antiferromagnetic"}, "notes_on_the_results": {"notes": ["With 2% less and more volume (steps of 0.02 in ln V), and the shape and atoms relaxed, in the same magnetic order, the pressure changes by +3.00 and −2.72 GPa, which is a bulk modulus of 143 GPa. Each 1% of volume changes a by 0.36% and c by 0.27%.", "The integral of the spin density's size, which is 0.29 μB per atom, changes by −16.52% when squeezed and by +15.69% when stretched, so d ln m/d ln V is 8.05.", "The remaining notes are on the crystal's structure and ground state.", "Only some starts reach its moments, and DFT often gives such a metal moments that the real one lacks, so this one's may not be real."]}, "run_times": {"this_property": ["r²SCAN relaxation in a fixed cell, 5 runs (12 atoms, 484 k-points, spin-polarised): from 18 s (1 step) to 39 s (4 steps) on 16 vCPUs (AMD EPYC), summing to 2.4 min."]}}